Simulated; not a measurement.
{"formula": "C3H8MgN2O6", "space_group": "P2_12_12_1", "property": "effective masses", "method": {"name": "r²SCAN+rVV10 without spin–orbit coupling or phonons, as the bare bands' conductivity masses, averaged over each edge's carriers at 300 K", "program": "The DFT code and BoltzTraP2 26.3.1"}, "notes": ["A carrier's mass is the harmonic mean over directions.", "The distance to the next band is the least at one k-point, among the states within 0.1 eV of the edge.", "Values are capped at 50 mₑ. A heavier mass is only rough, and the interpolation's noise can make it far too light.", "Coordinates of k are in the reciprocal axes of the conventional cell.", "The remaining notes are on the crystal's structure and ground state.", "The gap in r²SCAN+rVV10 is typically 20 to 30% too narrow, by our tests."], "caution": "Some of these results are doubtful; see the notes after them.", "structure": {"cell": {"a": 7.323, "b": 7.858, "c": 13.702}, "sites": [["N", "4a", 0.1765, 0.2152, 0.0391], ["N", "4a", 0.2411, 0.682, 0.4634], ["H", "4a", -0.0081, 0.4873, 0.7839], ["H", "4a", 0.02, 0.3291, 0.4825], ["H", "4a", 0.0336, 0.9293, 0.3109], ["H", "4a", 0.0992, 0.6886, 0.4613], ["H", "4a", 0.2312, 0.0959, 0.0357], ["H", "4a", 0.2181, 0.4419, 0.9793], ["H", "4a", 0.2044, 0.2818, 0.8965], ["H", "4a", 0.2225, 0.266, 0.103], ["Mg", "4a", 0.2379, 0.2815, 0.6643], ["C", "4a", 0.0055, 0.6955, 0.9973], ["C", "4a", 0.0058, 0.9832, 0.2376], ["C", "4a", 0.0088, 0.0578, 0.7855], ["O", "4a", 0.0757, 0.4959, 0.6433], ["O", "4a", 0.081, 0.1326, 0.5727], ["O", "4a", 0.0936, 0.9247, 0.1669], ["O", "4a", 0.0952, 0.1968, 0.787], ["O", "4a", 0.1114, 0.5989, 0.2685], ["O", "4a", 0.1219, 0.6153, 0.0472]], "relaxed_in": "r²SCAN+rVV10", "starting_structure": "a measured one from the Crystallography Open Database"}, "values": {"electron_mass_mₑ": 5.9, "electron_masses_by_direction_mₑ": {"along a": 2.3, "along b": 16, "along c": "over 50"}, "electron_density_of_states_mass_mₑ": 10, "effective_density_of_conduction_states_at_300_K_per_cm3": 8.3e+20, "conduction_bottom_at": "zone-boundary point k = (0.5, 0, 0.5)", "distance_to_the_next_conduction_band_eV": 0.0, "hole_mass_mₑ": 10, "hole_masses_by_direction_mₑ": {"along c": 6.0, "along a": 16, "along b": 18}, "hole_density_of_states_mass_mₑ": 13, "effective_density_of_valence_states_at_300_K_per_cm3": 1.2e+21, "valence_top_at": "zone-boundary point k = (0, 0.5, 0)", "distance_to_the_next_valence_band_eV": 0.0}, "ground_state": {"method": "r²SCAN+rVV10", "program": "dft", "energy_above_hull_meV_per_atom": 172, "magnetic_order": "none"}, "notes_on_the_results": {"notes": ["Electrons, whose edge lies at the zone-boundary point k = (0.5, 0, 0.5): 2.28 mₑ along a, 15.6 along b and 180 along c, with a harmonic mean of 5.90. Their density-of-states mass, with all bands and valleys, is 10.3 mₑ. Two bands meet at the edge, to within 5 meV.", "Two bands meet at the valence top, to within 5 meV."], "on_the_method": {"known_error": "We have no test on bands as narrow as its electrons' and holes', whose masses depend strongly on the functional, and whose real carriers often hop as small polarons."}}, "run_times": {"this_property": ["r²SCAN+rVV10 single point with band energies, 6 runs (80 atoms, 18 k-points): from 22 s (bands at 2 k-points) to 4.8 min (bands at 320 k-points) on 16 vCPUs (AMD EPYC), summing to 16 min.", "BoltzTraP2, band interpolation and Boltzmann transport (80 atoms, 23 bands, 269 irreducible k-points): 5 s on 4 vCPUs (AMD EPYC).", "Together these used 4.3 vCPU-hours."]}}